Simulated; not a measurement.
{"material": "amorphous Ta₂O₅", "defect": "P in place of O", "method": "These results are calculated by density functional theory, in the hybrid HSE06 unless a key names another functional. The film is modelled by 6 periodic cells, with no surface, which were chosen from 8 for a low energy and a wide gap. First the learned potential PET-MAD-S 1.6 quenched them from the melt at about 70 K/ps, with springs to keep hot anions from pairing. r²SCAN then aged each by keeping whichever of over 100 local disturbances lowered it, and r²SCAN+rVV10 relaxed it to zero stress. Plain r²SCAN then relaxed its atoms once more. Each site is a random O atom of a cell. The film only relaxes about the defect, and isn't melted or annealed with it, so an impurity that was there during growth may be bonded otherwise. Our plane-wave PAW DFT code relaxed each charge at fixed volume and spin, first in r²SCAN (500 eV) from distorted starts and from the neighbouring charges' structures, and then in HSE06 (450 eV) from the best of those, at Γ. Spin–orbit coupling and zero-point motion are left out. Charged cells have Kumagai and Oba's correction, and vertical levels that of Gake et al., both in our own code, with the film's dielectric constants from perturbation theory in r²SCAN, at Γ in one to three of its cells.", "known_error": "In our tests, mostly on vacancies, H and main-group guests in oxides and nitrides, a site's thermodynamic level in HSE06 moved by 0.05 eV in VASP at the same structures (root mean square), by 0.2 in a cell four times as large, and by 0.2 with 60% more starts, which moved a mean of six sites by 0.1. Most hardly moved, and a few by 1 eV or more. Those starts moved HSE06's vertical levels by 0.4 eV, and formation energies in both HSE06 and r²SCAN by 0.2, apart from two sites in Si₃N₄. Where we compared them, HSE06's gaps of such cells lay from about 1.5 eV under measured ones (SiO₂ and AlN) to about 1 over (Nb₂O₅), so whether a level near an edge is in a real film's gap isn't settled.", "check_against_measurements": "In HSE06, eleven vertical levels in amorphous oxides were 0.9 eV from measured absorption, photoemission and detrapping energies (root mean square), which misses our bar of 0.6, though an absorption also has the attraction that these leave out. The error in a change was 1.2 eV, against 2.1 for predicting none. HSE06's thermodynamic levels in two silicate glasses failed against redox potentials in melts: under 80% of pairs were in order, and changes were worse than predicting none. A melt compensates each charge and these cells don't, and the errors follow the defect's charge, by about 1 eV for each unit.", "definitions": "A level is the Fermi level at which two relaxed charges are equal in energy, whatever barrier lies between them. A vertical level keeps the atoms of its first charge, and has no attraction between electron and hole. Each method's edges are its own highest filled and lowest empty levels of the same cell with nothing added. They can be tail states, and they and the film's own traps can lie on the miscoordinated atoms that a fast quench leaves. U is the level at which a charge gains an electron less that at which it loses one. It is given only at sites where every carrier is on or beside the defect, so its mean needn't be the difference of the mean levels. A carrier counts as spread if under about half of it lies in a sphere of 15 atoms' volume. So small a cell can't hold a shallow, hydrogen-like state. A state with no unpaired electron is spin-restricted. Each method has its own state of each charge, which is the lowest that it found, except that one with a spread carrier has to be 0.7 eV lower to count, and one with a carrier trapped elsewhere 0.5 eV. Charges that weren't tried can be lower, as the film itself can trap further carriers. A bond is any contact within 0.45 Å of the covalent radii's sum that no third atom bridges at over 80°. Formation energies have the Fermi level at the method's own valence edge, and exchange atoms with black P and O₂ molecules. They leave out what the glass itself gained, where undoing the defect shows a gain. An atom's spin or share is that in its Voronoi cell.", "charges_tried": ["+1", "0", "−1"], "site": "4 of 6", "place_angstrom": [3.63, 1.03, 1.75], "bonds_of_the_O_that_was_there_in_r2scan": "Ta at 1.88, Ta at 1.96 Å", "the_host_cells_atoms_by_number_of_bonds_in_r2scan": {"O": {"2": 60, "3": 15}, "Ta": {"4": 1, "5": 14, "6": 14, "7": 1}}, "structure_before_relaxing_made_from_the_r2scan_host": {"lattice_angstrom": [[11.385, -0.149, 0.019], [-0.15, 11.592, -0.033], [0.018, -0.032, 11.585]], "positions_angstrom": {"O1": [10.08, 2.67, 7.03], "O2": [6.6, 0.81, 3.03], "O3": [1.36, 6.99, 7.25], "O4": [3.78, 0.42, 7.86], "O5": [0.48, 7.33, 9.8], "O6": [8.26, 4.22, 11.68], "O7": [0.49, 2.14, 9.58], "O8": [6.89, 9.37, 9.47], "O9": [7.6, 3.61, 7.08], "O10": [2.51, 10.36, 0.51], "O11": [4.69, 9.65, 7.81], "O12": [7.02, 8.35, 1.96], "O13": [11.04, 9.82, 5.12], "O14": [7.84, -1.3, 3.63], "O15": [6.18, 9.3, 5.57], "O16": [6.3, 3.47, 1.63], "O17": [4.39, 12.11, 4.33], "O18": [3.3, 6.65, 11.03], "O19": [7.62, 5.57, 5.23], "O20": [2.9, 8.93, 9.8], "O21": [3.16, 3.26, 3.51], "O22": [10.96, 4.2, 2.57], "O23": [5.86, 11.61, 6.14], "O24": [5.0, 9.76, 3.15], "O25": [5.49, 5.91, 6.39], "O26": [0.71, 3.21, 4.6], "O27": [2.99, 5.38, 8.45], "O28": [10.39, 6.23, 0.28], "O29": [1.05, 8.03, 0.74], "O30": [7.23, 1.32, 10.94], "O31": [9.91, 0.61, 10.91], "O32": [1.83, 5.92, 3.08], "O33": [3.13, 7.97, 2.15], "O34": [2.7, 1.44, 5.53], "O35": [10.83, 11.57, 8.2], "O36": [8.93, 3.02, 9.53], "O37": [5.44, 6.15, 1.56], "O38": [9.92, 4.56, 5.12], "O39": [10.57, 9.06, 7.38], "O40": [4.81, 8.71, 12.05], "O41": [4.74, -0.13, -0.85], "O42": [8.76, 2.34, 4.22], "O43": [1.4, 4.73, 10.34], "O44": [5.26, 4.44, 10.68], "O45": [5.44, 7.28, 4.06], "O46": [7.19, 8.03, 7.38], "O47": [10.53, 6.99, 5.65], "O48": [8.61, 5.39, 2.57], "O49": [8.7, 2.24, 1.59], "O50": [7.46, 10.57, 0.38], "O51": [10.63, 3.26, 0.09], "O52": [1.69, 3.47, 1.33], "O53": [5.51, 6.9, 9.08], "O54": [4.97, 2.94, 6.67], "O55": [10.93, 4.89, 8.23], "O56": [8.29, 5.77, 8.56], "O57": [1.56, 8.15, 4.63], "O58": [6.59, 11.63, 8.61], "O59": [1.82, 9.71, 7.11], "O60": [1.99, 11.42, 9.68], "O61": [3.05, 2.33, 10.8], "O62": [9.18, 7.98, 10.01], "O63": [1.12, 0.97, 0.16], "O64": [9.67, 8.7, 1.1], "O65": [7.14, 6.5, 11.04], "O66": [0.72, 9.73, 2.76], "O67": [6.24, 3.42, 4.28], "O68": [1.26, 0.86, 3.19], "O69": [10.63, 0.6, 5.22], "O70": [8.32, 10.63, 6.8], "O71": [10.82, 6.96, 3.08], "O72": [11.19, 9.85, 10.6], "O73": [8.25, 7.74, 4.51], "O74": [9.77, 11.05, 2.4], "Ta75": [10.14, 10.75, 6.67], "Ta76": [4.39, 1.2, 6.33], "Ta77": [9.17, 4.08, 8.09], "Ta78": [6.02, 10.81, 4.24], "Ta79": [3.07, 0.58, 0.01], "Ta80": [1.41, 4.15, 3.03], "Ta81": [7.3, 2.46, 2.95], "Ta82": [11.18, 10.98, 3.55], "Ta83": [1.27, 3.03, 11.06], "Ta84": [6.26, 4.25, 5.96], "Ta85": [4.24, 5.78, 9.75], "Ta86": [8.92, 2.14, 11.29], "Ta87": [6.42, 4.98, 0.48], "Ta88": [9.8, 4.78, 1.17], "Ta89": [3.02, 1.44, 3.56], "Ta90": [6.43, 11.18, 10.41], "Ta91": [1.08, 5.91, 8.8], "Ta92": [5.16, 7.96, 2.25], "Ta93": [10.33, 2.7, 5.2], "Ta94": [8.29, 9.75, 1.81], "Ta95": [1.19, 7.81, 2.8], "Ta96": [0.49, 8.29, 6.22], "Ta97": [10.72, 8.1, 11.14], "Ta98": [2.96, 10.22, 8.42], "Ta99": [6.54, 9.98, 7.49], "Ta100": [7.51, 7.32, 9.38], "Ta101": [2.94, 8.55, 11.71], "Ta102": [0.22, 0.26, 10.04], "Ta103": [6.63, 7.31, 5.51], "Ta104": [9.4, 6.22, 4.26], "P105": [3.63, 1.03, 1.75]}}, "gap_in_hse06_ev": 5.05, "gap_in_r2scan_ev": 3.94, "levels": [{"charges": "+1/0", "above_valence_edge_in_hse06_ev": 3.49, "below_conduction_edge_in_hse06_ev": 1.56, "above_valence_edge_in_r2scan_ev": 2.58}, {"charges": "0/−1", "above_valence_edge_in_hse06_ev": 3.4, "below_conduction_edge_in_hse06_ev": 1.65, "above_valence_edge_in_r2scan_ev": 2.58}, {"charges": "+1/−1", "above_valence_edge_in_hse06_ev": 3.44, "below_conduction_edge_in_hse06_ev": 1.61, "above_valence_edge_in_r2scan_ev": 2.58}], "vertical_levels": [{"from_charge": "0", "to_charge": "+1", "above_valence_edge_in_hse06_ev": 1.92, "below_conduction_edge_in_hse06_ev": 3.13}, {"from_charge": "0", "to_charge": "−1", "above_valence_edge_in_hse06_ev": 4.51, "below_conduction_edge_in_hse06_ev": 0.54}, {"from_charge": "−1", "to_charge": "0", "above_valence_edge_in_hse06_ev": 2.39, "below_conduction_edge_in_hse06_ev": 2.66}], "u_by_charge_in_hse06_ev": {"0": -0.09}, "states_in_hse06": [{"charge": "+1", "unpaired_electrons": 0, "carriers": "on or beside the defect", "lowest_of_the_charges_tried_at_fermi_levels": "below 3.44 eV", "formation_energy_in_r2scan_ev": 3.5, "correction_included_in_hse06_ev": 0.13, "bonds_of_the_added_P": "O at 1.75, Ta at 2.38, Ta at 2.69 Å", "new_bonds_between_anions": ["O10–P105 at 1.75 Å"], "other_minima": [{"uncorrected_energy_over_this_in_hse06_ev": 0.44, "unpaired_electrons": 2}], "unpaired_electrons_tried_in_either_method": [0, 2], "starts": {"HSE06": 2, "r²SCAN": 16}, "largest_force_ev_per_angstrom": 0.024, "relaxed_positions_of_atoms_that_moved_over_0.15_angstrom": {"O2": [6.51, 0.88, 3.21], "O10": [2.76, 10.59, 0.76], "O17": [4.29, 12.06, 4.47], "O18": [3.34, 6.77, 11.12], "O21": [3.18, 3.1, 3.33], "O24": [4.95, 9.69, 3.29], "O26": [0.77, 3.08, 4.43], "O34": [2.68, 1.51, 5.68], "O38": [10.06, 4.57, 4.99], "O41": [4.65, -0.23, -1.28], "O58": [6.76, 11.58, 8.61], "O61": [3.04, 2.52, 10.62], "O63": [1.17, 1.05, 0.01], "Ta79": [3.06, 0.78, -0.5], "Ta83": [1.11, 3.11, 11.0], "Ta89": [2.85, 1.38, 3.78], "P105": [3.91, 0.16, 1.64]}}, {"charge": "0", "unpaired_electrons": 1, "carriers": "on or beside the defect", "formation_energy_in_r2scan_ev": 6.09, "bonds_of_the_added_P": "Ta at 2.36, Ta at 2.59 Å", "atoms_with_most_spin": [{"atom": "P105", "spin": 0.77}], "unpaired_electrons_tried_in_either_method": [1], "starts": {"HSE06": 1, "r²SCAN": 16}, "largest_force_ev_per_angstrom": 0.022, "relaxed_positions_of_atoms_that_moved_over_0.15_angstrom": {"O1": [10.23, 2.74, 6.97], "O2": [6.52, 0.92, 3.38], "O9": [7.77, 3.57, 7.04], "O17": [4.16, 12.06, 4.62], "O19": [7.76, 5.6, 5.34], "O26": [0.81, 2.93, 4.36], "O34": [2.8, 1.83, 5.92], "O38": [10.15, 4.56, 5.0], "O41": [4.7, -0.24, -1.08], "O49": [8.56, 2.09, 1.61], "O52": [1.79, 3.54, 1.22], "O54": [5.21, 2.95, 6.86], "O60": [1.86, 11.36, 9.53], "O61": [2.97, 2.33, 10.62], "O68": [1.36, 0.65, 3.34], "Ta76": [4.53, 1.24, 6.53], "Ta79": [3.07, 0.59, -0.21], "Ta89": [2.81, 1.63, 4.03], "P105": [4.09, 1.28, 1.81]}}, {"charge": "−1", "unpaired_electrons": 0, "lowest_of_the_charges_tried_at_fermi_levels": "above 3.44 eV", "formation_energy_in_r2scan_ev": 8.67, "correction_included_in_hse06_ev": -0.01, "bonds_of_the_added_P": "Ta at 2.28, Ta at 2.39 Å", "unpaired_electrons_tried_in_either_method": [0], "starts": {"HSE06": 1, "r²SCAN": 9}, "largest_force_ev_per_angstrom": 0.029, "relaxed_positions_of_atoms_that_moved_over_0.15_angstrom": {"O1": [10.22, 2.74, 7.04], "O2": [6.65, 0.81, 3.39], "O9": [7.77, 3.6, 7.0], "O16": [6.35, 3.62, 1.8], "O17": [4.3, 11.93, 4.54], "O34": [2.95, 1.81, 5.61], "O41": [4.66, -0.24, -1.19], "O42": [8.76, 2.5, 4.21], "O49": [8.52, 2.05, 1.61], "O54": [5.2, 2.92, 6.93], "O58": [6.76, 11.55, 8.64], "O60": [1.86, 11.37, 9.52], "O61": [2.97, 2.34, 10.58], "O67": [6.14, 3.35, 4.4], "O68": [1.4, 0.79, 3.27], "Ta76": [4.53, 1.23, 6.43], "Ta79": [3.14, 0.6, -0.15], "P105": [4.38, 1.24, 1.66]}}]}